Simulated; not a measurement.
{"formula": "Y6SbS5", "space_group": "C2/m", "property": "Mössbauer parameters", "of": {"nucleus": "121Sb"}, "method": {"name": "r²SCAN", "program": "dft", "known_error": "In our tests its isomer shifts missed 16 measured ones by 0.5 mm/s on average, and its quadrupole couplings missed 83 measured ones of various elements, three of them Sb's, by 10% in the median."}, "notes": ["The parameters are for atoms at rest. Velocities are for the γ ray of 37.13 keV. The coupling is eQVzz, for the ground level's tabulated quadrupole moment Q of −543 mb (Stone, IAEA, INDC(NDS)-0833, 2021).", "The isomer shift is against InSb, from the density at the nucleus by a straight line that is fitted to the measured shifts of 16 sites. In our tests that line put InSb itself at +0.47 mm/s, and not at zero. How well it ranks similar crystals hasn't been tested.", "Spin–orbit coupling is left out, which can move the gradients at and beside Sb. In our tests it moved some heavy elements' by next to nothing, and Bi's in Bi₂Se₃ by over half."], "caution": "Some of these results are doubtful; see the notes after them.", "values": {"sites": {"Sb": {"isomer_shift_mm_per_s": 1.78, "quadrupole_coupling_mm_per_s": 0.2}}}, "structure": {"cell": {"a": 6.913, "b": 11.978, "c": 6.942, "beta": 109.51}, "sites": [["Y", "4i", 0.2605, 0, 0.737], ["Y", "8j", 0.2371, 0.3262, 0.7341], ["Sb", "2a", 0, 0, 0], ["S", "2d", 0, 0.5, 0.5], ["S", "4g", 0, 0.3325, 0], ["S", "4h", 0, 0.1609, 0.5]], "relaxed_in": "r²SCAN", "starting_structure": "a calculated one from the Alexandria database"}, "ground_state": {"method": "r²SCAN", "program": "dft", "energy_above_hull_meV_per_atom": 37, "magnetic_order": "none"}, "notes_on_the_results": {"notes": ["At Sb, a coarser mesh of k-points changes the quadrupole coupling by 0.06 mm/s.", "So its gradient, in 10²¹ V/m², isn't given as a value: Vzz = −0.45 along c and η = 0.35.", "By Löwdin's projections, Sb's valence shell holds 1.46 s and 4.04 p electrons, of which the p orbital along the axis of Vzz holds 1.35 electrons, and the two across it 1.35 each on average. These counts move charge from anions to cations, so they compare only between sites with like neighbours, and to about 0.03 electron. In our tests an imbalance of under 0.2 electron followed the gradient poorly. In a few test crystals an s electron was worth about −19 mm/s of shift, and a p electron +1."]}, "run_times": {"this_property": ["r²SCAN single point with electric field gradients, 2 runs (12 atoms): 10 s (7×7×7 k-mesh) and 17 s (9×9×9 k-mesh) on 16 vCPUs (AMD EPYC).", "r²SCAN single point (12 atoms, 7×7×7 k-mesh): 14 s on 16 vCPUs (AMD EPYC).", "Together these used 11 vCPU-minutes."]}}